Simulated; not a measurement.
{"formula": "NiPd3S4", "space_group": "P4_2/m", "property": "elastic stiffness", "method": {"name": "r²SCAN, from the stresses under strains of about 1% with the atoms relaxed, at 0 K", "program": "dft", "known_error": "In our tests of r²SCAN on semiconductors and insulators without moments, the bulk modulus was typically 6% from the measured one (167 crystals), and the shear modulus 4%, mostly too high (57)."}, "notes": ["The constants are the independent ones, in Voigt's notation, with x along a and y in the plane of a and b.", "The first three moduli are a polycrystal's, as Hill's means of Reuss's and Voigt's bounds, and they give the sound speeds and the Debye temperature. The hydrostatic bulk modulus is a single crystal's, in the limit of zero pressure. The minimum conductivity is Cahill's estimate of what vibrations alone would carry in the same solid fully disordered, at high temperature, and isn't the crystal's.", "An elastically stable crystal can still have unstable vibrations."], "caution": "The crystal's structure or ground state is in some doubt; see the notes after the results.", "values": {"bulk_modulus_GPa": 125, "shear_modulus_GPa": 36.9, "young_modulus_GPa": 101, "poisson_ratio": 0.37, "elastically_stable": true, "elastic_constants_GPa": {"C11": 184, "C12": 95.3, "C13": 89.9, "C33": 212, "C44": 25.4, "C66": 47.7, "C16": -18.4}, "density_g_per_cm3": 6.28, "hydrostatic_bulk_modulus_GPa": 125, "bulk_modulus_bounds_GPa": [125, 126], "shear_modulus_bounds_GPa": [33.8, 40.1], "universal_anisotropy_index": 0.93, "bulk_over_shear_modulus": 3.4, "young_moduli_along_x_y_z_GPa": [109, 109, 154], "linear_compressibilities_along_x_y_z_per_TPa": [2.83, 2.83, 2.31], "longitudinal_sound_speed_km_per_s": 5.28, "transverse_sound_speed_km_per_s": 2.43, "mean_sound_speed_km_per_s": 2.73, "debye_temperature_K": 318, "minimum_lattice_thermal_conductivity_W_per_m_K": 0.86}, "structure": {"cell": {"a": 6.399, "c": 6.544}, "sites": [["Ni", "2c", 0, 0.5, 0], ["Pd", "2e", 0, 0, 0.25], ["Pd", "4j", 0.4586, 0.2584, 0], ["S", "8k", 0.1802, 0.3202, 0.2237]], "relaxed_in": "r²SCAN", "starting_structure": "a calculated one, made by putting other elements into a structure from the Materials Project or the Crystallography Open Database and relaxing it with the learned potential PET-OMat"}, "ground_state": {"method": "r²SCAN", "program": "dft", "energy_above_hull_meV_per_atom": 0, "magnetic_order": "none"}, "notes_on_the_results": {"notes": ["The remaining notes are on the crystal's structure and ground state.", "In r²SCAN, a gap as narrow as this crystal's is often half the real one, or less."]}, "run_times": {"this_property": ["r²SCAN relaxation in a fixed cell for the elastic constants, 3 runs (16 atoms, 11×11×11 k-mesh, 4 steps): 39 to 74 s each on one H100 GPU, summing to 2.5 min.", "r²SCAN relaxation in a fixed cell for the elastic constants (16 atoms, 11×11×11 k-mesh, 4 steps): 8.7 min on 16 vCPUs (AMD EPYC).", "Together these used 2.3 vCPU-hours and 2.5 min of an H100."]}}